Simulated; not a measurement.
{"formula": "SrCaN2", "space_group": "C2/m", "property": "magnetic ground state among collinear orders", "method": {"name": "r²SCAN", "program": "dft", "known_error": "On insulators without a U in our tests, it told rightly whether a magnet has a net moment or is an antiferromagnet in 124 of 135, missed measured ordered moments by 0.4 μB on average, and gave an order to 9 of 22 that really have none. Its competing phases and elements may have used one too. Put on one zero, their energies agreed within 0.13 meV per atom in nine of ten, but about one magnetic run in fifty ended in another state."}, "notes": ["The moments are spins alone, and a site's is that within a sphere whose radius is about 0.4 of its atom's shortest bond.", "A label such as N2 counts that element's sites, in the structure's order."], "caution": "Some of these results are doubtful; see the notes after them.", "structure": {"cell": {"a": 13.348, "b": 3.723, "c": 6.477, "beta": 99.13}, "sites": [["Sr", "4i", 0.1387, 0, 0.3964], ["Ca", "4i", 0.3334, 0, 0.1266], ["N", "4i", 0.2593, 0, 0.7623], ["N", "4i", 0.4736, 0, 0.4119]], "relaxed_in": "r²SCAN", "starting_structure": "a calculated one, made by putting other elements into a structure from the Materials Project or the Crystallography Open Database and relaxing it with the learned potential PET-OMat"}, "values": {"magnetic_order": "antiferromagnetic", "kind_of_order_is_decided_in_this_method": true, "net_moment_μB_per_formula_unit": 0.0, "site_moments_μB": {"N2": [0.27, -0.27]}, "list_of_orders": [{"order": "the ground state's order (spins opposed in all of the N2–N2 pairs at 3.76 Å, all at 5.49 Å and 3/4 at 6.48 Å)", "energy_meV_per_magnetic_atom": -58}, {"order": "spins opposed in all of the N2–N2 pairs at 3.76 Å, none at 5.49 Å and 1/4 at 6.48 Å", "energy_meV_per_magnetic_atom": -51}, {"order": "spins opposed in none of the N2–N2 pairs at 3.76 Å, all at 5.49 Å and all at 6.48 Å", "energy_meV_per_magnetic_atom": -15.9}, {"order": "spins opposed in none of the N2–N2 pairs at 3.76 Å, all at 5.49 Å and half at 6.48 Å", "energy_meV_per_magnetic_atom": -11.3}, {"order": "parallel spins", "energy_meV_per_magnetic_atom": 0}]}, "ground_state": {"method": "r²SCAN", "program": "dft", "energy_above_hull_meV_per_atom": 5}, "notes_on_the_results": {"notes": ["By their coarse meshes of k-points, the list's energies can be several meV off.", "Spins are parallel out to 1.24 Å, and opposed in all of the N2–N2 pairs at 3.72 Å and in all at 3.93 Å. The spins form alternating (1 1 −1) layers, 3.2 Å apart.", "This is the lowest state found from seven collinear starts. The list's distances and energies, per magnetic atom, are from rougher runs with fewer k-points, on the structure relaxed from parallel spins. With the two compared states relaxed and with the full k-points, this state lies 61 meV per magnetic atom below parallel spins. The list leaves out further states, from −5.5 up. In the list, the state at 0 is a metal. The atoms that count as magnetic here are half of the N.", "Where a spin is spread over several atoms, as here, the gap in r²SCAN was typically about half of HSE06's in our tests."]}}